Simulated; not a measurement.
{"series": "Core levels after a step on several surfaces: first AlEt₃ monomer binds at X–H and loses Et as C₂H₆; and in this step the grafted group loses Et as C₂H₆ to another X–H", "what_changes": "the surface", "about": "These values are gathered from the members' own records, and the series may have further members that aren't given here. A pair of members is compared in the methods that have both. The methods disagree on it if two put it in opposite orders, each by more than any stated margin, and it's otherwise too close to tell if one is within that margin. Signs are counted likewise. A percentage is null where the mean size is within the margin. Agreement between methods doesn't show that they're right.", "quantities": [{"quantity": "Al 2p3/2 binding energy from the clean face's vacuum level, in eV", "methods_and_checks": ["Plane-wave PAW DFT in VASP 6.6.1, as the difference of total energies with and without a core hole, corrected on a surface for the hole's periodic images. Each functional takes the same structure, which r²SCAN+rVV10 in our DFT code relaxed, mostly from a learned potential's proposal. Each element's binding energies are tied to one measured line, so the functionals' agreement on their size shows little, and it's their changes between members that test them. The runs have a frozen core, and on our test molecules r²SCAN's 2p shifts of Al, Si, P and S were on average 6 to 7% larger than all-electron PySCF's, by up to 0.6 eV, and some metals' were off by as large a share or more. A small shift whose initial- and final-state parts nearly cancel can be off by a larger one. A member with unlike atoms of an element gives the sort that its note names. Unless the quantity names an element, that atom can be of another element from one member to the next, as the one that binds comes first. Outside metals each face has its own zero, its vacuum level, so a change of binding energy between faces includes that of their potentials, and spectra wouldn't show it as it stands. Members can differ in their site and coverage, and their own records have the known errors."], "members": [{"member": "AlN(10-10), with one NH₂ on each top Al and one H on each top N", "note": "2p3/2 of Al in C2H5Al, bonded to C, and to 3 N of the surface; its sort is unchecked against measurements", "r²SCAN": 77.47, "HSE06": 77.41, "PBEsol": 77.29}, {"member": "amorphous InGaZnO₄ with 6.9 OH per nm²", "note": "2p3/2 of Al in C2H5Al, bonded to C, and to 3 O of the surface; its own record has a doubt; its sort is unchecked against measurements", "r²SCAN": 78.0, "HSE06": 77.97, "PBEsol": 77.87}, {"member": "amorphous SiO₂ with 4.1 OH per nm²", "note": "2p3/2 of Al in C2H5Al, bonded to C, and to 2 O of the surface; its sort is unchecked against measurements", "r²SCAN": 80.57, "HSE06": 80.58, "PBEsol": 80.45}, {"member": "amorphous Ta₂O₅ with 4.7 OH per nm²", "note": "2p3/2 of Al in C2H5Al, bonded to C, and to 3 O of the surface; its sort is unchecked against measurements", "r²SCAN": 78.4, "HSE06": 78.39, "PBEsol": 78.23}, {"member": "hydroxylated hexagonal La₂O₃(0001), with 10.0 OH per nm²", "note": "2p3/2 of Al in C2H5Al, bonded to C, and to 3 O of the surface; its own record has a doubt; its sort is unchecked against measurements. Its energy was slow to settle, as La₂O₃'s is without a hole too.", "r²SCAN": 76.12, "HSE06": 76.05, "PBEsol": 76.02}, {"member": "hydroxylated α-Al₂O₃(0001), with 15.3 bridging OH per nm²", "note": "2p3/2 of Al in C2H5Al, bonded to C, and to 3 O of the surface; its sort is unchecked against measurements", "r²SCAN": 77.14, "HSE06": 77.08, "PBEsol": 77.02}], "agreement": {"margin": 0.1, "all methods": {"on_each_member's_sign": {"agree": 6, "disagree": 0}, "on_each_pair's_order": {"agree": 15, "disagree": 0}}, "HSE06 against r²SCAN": {"on_each_member's_sign": {"agree": 6, "disagree": 0}, "on_each_pair's_order": {"agree": 15, "disagree": 0}, "mean_difference": -0.0367, "mean_absolute_difference_as_percent_of_the_mean_size": 0.1, "mean_absolute_difference_in_changes_between_members_as_percent_of_their_mean_size": 2.2}, "PBEsol against r²SCAN": {"on_each_member's_sign": {"agree": 6, "disagree": 0}, "on_each_pair's_order": {"agree": 15, "disagree": 0}, "mean_difference": -0.137, "mean_absolute_difference_as_percent_of_the_mean_size": 0.2, "mean_absolute_difference_in_changes_between_members_as_percent_of_their_mean_size": 2.1}}}, {"quantity": "C 1s binding energy from the clean face's vacuum level, in eV", "methods_and_checks": ["Plane-wave PAW DFT in VASP 6.6.1, as the difference of total energies with and without a core hole, corrected on a surface for the hole's periodic images. Each functional takes the same structure, which r²SCAN+rVV10 in our DFT code relaxed, mostly from a learned potential's proposal. Each element's binding energies are tied to one measured line, so the functionals' agreement on their size shows little, and it's their changes between members that test them. The runs have a frozen core, and on our test molecules r²SCAN's 2p shifts of Al, Si, P and S were on average 6 to 7% larger than all-electron PySCF's, by up to 0.6 eV, and some metals' were off by as large a share or more. A small shift whose initial- and final-state parts nearly cancel can be off by a larger one. A member with unlike atoms of an element gives the sort that its note names. Unless the quantity names an element, that atom can be of another element from one member to the next, as the one that binds comes first. Outside metals each face has its own zero, its vacuum level, so a change of binding energy between faces includes that of their potentials, and spectra wouldn't show it as it stands. Members can differ in their site and coverage, and their own records have the known errors."], "members": [{"member": "AlN(10-10), with one NH₂ on each top Al and one H on each top N", "note": "1s of C in C2H5Al, bonded to 2 H, C and Al; its sort is unchecked against measurements", "r²SCAN": 287.94, "HSE06": 287.99, "PBEsol": 288.01}, {"member": "amorphous InGaZnO₄ with 6.9 OH per nm²", "note": "1s of C in C2H5Al, bonded to 2 H, C and Al; its own record has a doubt; its sort is unchecked against measurements", "r²SCAN": 287.73, "HSE06": 287.79, "PBEsol": 287.86}, {"member": "amorphous SiO₂ with 4.1 OH per nm²", "note": "1s of C in C2H5Al, bonded to 2 H, C and Al; its sort is unchecked against measurements", "r²SCAN": 290.07, "HSE06": 290.15, "PBEsol": 290.2}, {"member": "amorphous Ta₂O₅ with 4.7 OH per nm²", "note": "1s of C in C2H5Al, bonded to 2 H, C and Al; its sort is unchecked against measurements", "r²SCAN": 288.17, "HSE06": 288.24, "PBEsol": 288.28}, {"member": "hydroxylated hexagonal La₂O₃(0001), with 10.0 OH per nm²", "note": "1s of C in C2H5Al, bonded to 2 H, C and Al; its own record has a doubt; its sort is unchecked against measurements. Its energy was slow to settle, as La₂O₃'s is without a hole too.", "r²SCAN": 287.27, "HSE06": 287.33, "PBEsol": 287.38}, {"member": "hydroxylated α-Al₂O₃(0001), with 15.3 bridging OH per nm²", "note": "1s of C in C2H5Al, bonded to 2 H, C and Al; its sort is unchecked against measurements", "r²SCAN": 287.8, "HSE06": 287.85, "PBEsol": 287.93}], "agreement": {"margin": 0.1, "all methods": {"on_each_member's_sign": {"agree": 6, "disagree": 0}, "on_each_pair's_order": {"agree": 13, "disagree": 0, "too_close_to_tell": 2}}, "HSE06 against r²SCAN": {"on_each_member's_sign": {"agree": 6, "disagree": 0}, "on_each_pair's_order": {"agree": 14, "disagree": 0, "too_close_to_tell": 1}, "mean_difference": 0.0617, "mean_absolute_difference_as_percent_of_the_mean_size": 0.0, "mean_absolute_difference_in_changes_between_members_as_percent_of_their_mean_size": 1.4}, "PBEsol against r²SCAN": {"on_each_member's_sign": {"agree": 6, "disagree": 0}, "on_each_pair's_order": {"agree": 13, "disagree": 0, "too_close_to_tell": 2}, "mean_difference": 0.113, "mean_absolute_difference_as_percent_of_the_mean_size": 0.0, "mean_absolute_difference_in_changes_between_members_as_percent_of_their_mean_size": 2.5}}}, {"quantity": "shift from the substrate's own line, of a surface atom that the species has changed, in eV", "methods_and_checks": ["Plane-wave PAW DFT in VASP 6.6.1, as the difference of total energies with and without a core hole, corrected on a surface for the hole's periodic images. Each functional takes the same structure, which r²SCAN+rVV10 in our DFT code relaxed, mostly from a learned potential's proposal. Each element's binding energies are tied to one measured line, so the functionals' agreement on their size shows little, and it's their changes between members that test them. The runs have a frozen core, and on our test molecules r²SCAN's 2p shifts of Al, Si, P and S were on average 6 to 7% larger than all-electron PySCF's, by up to 0.6 eV, and some metals' were off by as large a share or more. A small shift whose initial- and final-state parts nearly cancel can be off by a larger one. A member with unlike atoms of an element gives the sort that its note names. Unless the quantity names an element, that atom can be of another element from one member to the next, as the one that binds comes first. Outside metals each face has its own zero, its vacuum level, so a change of binding energy between faces includes that of their potentials, and spectra wouldn't show it as it stands. Members can differ in their site and coverage, and their own records have the known errors."], "members": [{"member": "AlN(10-10), with one NH₂ on each top Al and one H on each top N", "note": "1s of surface N bonded to 2 H and Al, and to Al of the species; its sort is unchecked against measurements", "r²SCAN": 2.02, "HSE06": 1.98, "PBEsol": 1.87}, {"member": "amorphous InGaZnO₄ with 6.9 OH per nm²", "note": "1s of surface O bonded to Ga, and to Al of the species; its own record has a doubt; its sort is unchecked against measurements", "r²SCAN": -0.14, "HSE06": -0.19, "PBEsol": -0.14}, {"member": "amorphous SiO₂ with 4.1 OH per nm²", "note": "1s of surface O bonded to Si, and to Al of the species; its sort is unchecked against measurements", "r²SCAN": -0.56, "HSE06": -0.55, "PBEsol": -0.49}, {"member": "amorphous Ta₂O₅ with 4.7 OH per nm²", "note": "1s of surface O bonded to Ta, and to Al of the species; its sort is unchecked against measurements", "r²SCAN": -0.58, "HSE06": -0.66, "PBEsol": -0.59}, {"member": "hydroxylated hexagonal La₂O₃(0001), with 10.0 OH per nm²", "note": "1s of surface O bonded to 3 La, and to Al of the species; its own record has a doubt; its sort is unchecked against measurements. Its energy was slow to settle, as La₂O₃'s is without a hole too.", "r²SCAN": 0.46, "HSE06": 0.47, "PBEsol": 0.37}, {"member": "hydroxylated α-Al₂O₃(0001), with 15.3 bridging OH per nm²", "note": "1s of surface O bonded to 2 Al, and to Al of the species; its sort is unchecked against measurements", "r²SCAN": -0.17, "HSE06": -0.17, "PBEsol": -0.18}], "agreement": {"margin": 0.1, "all methods": {"on_each_member's_sign": {"agree": 6, "disagree": 0}, "on_each_pair's_order": {"agree": 13, "disagree": 0, "too_close_to_tell": 2}}, "HSE06 against r²SCAN": {"on_each_member's_sign": {"agree": 6, "disagree": 0}, "on_each_pair's_order": {"agree": 13, "disagree": 0, "too_close_to_tell": 2}, "mean_difference": -0.025, "mean_absolute_difference_as_percent_of_the_mean_size": 4.8, "mean_absolute_difference_in_changes_between_members_as_percent_of_their_mean_size": 4.2}, "PBEsol against r²SCAN": {"on_each_member's_sign": {"agree": 6, "disagree": 0}, "on_each_pair's_order": {"agree": 13, "disagree": 0, "too_close_to_tell": 2}, "mean_difference": -0.0317, "mean_absolute_difference_as_percent_of_the_mean_size": 8.4, "mean_absolute_difference_in_changes_between_members_as_percent_of_their_mean_size": 8.5}}}]}